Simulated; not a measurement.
{"formula": "KAl3(SO4)2(OH)6", "space_group": "R-3m", "property": "sound speeds, the Debye temperature, and rough estimates of the thermal conductivity", "method": {"name": "Christoffel's equation for sound, starting from the crystal as relaxed in RPBE", "program": "dft", "run_in": "RPBE", "by_quantity": ["Debye temperature, longitudinal speed of sound, transverse speed of sound: RPBE, from the elastic constants"], "in_general": "The elastic constants, from strained cells in the ground state's own method, give the speeds and the Debye temperature. Cahill's model gives the conductivity of a glass, and Slack's formula a rough one for the crystal, with no scattering calculated and the anharmonicity guessed from Poisson's ratio. In our test on 51 measured crystals, with r²SCAN's elastic constants, Slack's was typically off by a factor of 2.6, either way. The ground state's own program gives the stresses. Our own scripts fit the elastic constants to them, and apply the published formulas."}, "values": {"longitudinal_sound_speed_of_a_polycrystal_in_km/s": 5.57, "shear_sound_speed_of_a_polycrystal_in_km/s": 3.54, "Debye_mean_of_the_sound_speeds_in_km/s": 3.66, "highest_sound_speed_in_any_direction_in_km/s": 7.46, "lowest_sound_speed_in_any_direction_in_km/s": 2.9, "acoustic_impedance_of_a_polycrystal_in_MRayl": 13.8, "Debye_temperature_from_the_elastic_constants_in_K": 495, "least_lattice_thermal_conductivity_at_300_K_by_Cahill's_model_in_W/(m_K)": 1.24, "lattice_thermal_conductivity_at_300_K_by_Slack's_formula_in_W/(m_K)": 4.1}, "structure": {"cell": {"a": 7.161, "c": 18.716}, "sites": [["K", "3a", 0, 0, 0], ["Al", "9d", 0.5, 0, 0.5], ["H", "18h", 0.1414, 0.8586, 0.5534], ["S", "6c", 0, 0, 0.2947], ["O", "6c", 0, 0, 0.373], ["O", "18h", 0.1144, 0.8856, 0.7334], ["O", "18h", 0.1258, 0.8742, 0.1412]], "relaxed_in": "RPBE", "starting_structure": "a measured one from the Crystallography Open Database"}, "notes_on_the_results": {"notes": ["Sound, from the elastic constants by the DFT code's RPBE: in a polycrystal 5.57 km/s lengthwise and 3.54 in shear, from a bulk modulus of 35.5 GPa, a shear modulus of 31.2 GPa and a density of 2.48 g/cm³. Its acoustic impedance is 13.8 MRayl.", "The three waves' speeds in km/s are 7.46, 4.59 and 2.90 along a; 3.48, 2.90 and 2.90 along c. Over all directions they range from 2.90 to 7.46.", "Debye temperature: 495 K, from a mean speed of 3.66 km/s, which is over the single crystal's directions and weights the slowest waves most.", "Cahill's model gives 1.24 W/(m K) at 300 K for the conductivity that its lattice would have as a glass, which is roughly the least that it could have.", "Slack's formula gives 4.1 W/(m K) at 300 K, for 26 atoms in the primitive cell and a Grüneisen parameter of 1.15, which is only guessed from Poisson's ratio, 0.16. No scattering of phonons was calculated."]}, "run_times": {"this_calculation": ["RPBE relaxation in a fixed cell for the elastic constants, 4 runs (26 atoms, 4×4×4 k-mesh, 6 steps): 8 to 12 s each on 16 vCPUs, summing to 41 s.", "RPBE relaxation in a fixed cell for the elastic constants (26 atoms, 4×4×4 k-mesh, 3 steps): 9 s on 4 vCPUs (AMD EPYC).", "Together these used 12 vCPU-minutes."]}}